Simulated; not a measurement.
{"formula": "Sc3PtCu2", "space_group": "P-3m1", "property": "optical response and colour of a metal", "method": {"name": "r²SCAN", "program": "dft", "known_error": "In our tests on 21 metals, its reflectance near 633 nm missed the measured one by 4 percentage points in the median, but by 19 to 28 in copper, TiN and AuAl₂, and in an earlier test by 38 in VN."}, "notes": ["The spectrum is that of independent particles, without local fields or spin–orbit coupling. The free electrons' damping isn't calculated, but taken as 0.1 eV. The transitions between bands are smeared by 0.1 eV, and their lifetimes, which would smooth peaks and dips, are left out.", "A reflectance is a flat surface's at normal incidence, and the colour is that of its mirror reflection in daylight. They and ε are means over polarisations. The film is free-standing and has that mean ε, and the sunlight is AM1.5G. The sphere is far smaller than the wavelength, and a value for a range is a mean over photon energy. The dip is the lowest clear local minimum from 390 to 750 nm, and its place is only rough.", "r²SCAN puts the filled d bands of Cu too high, so any transitions from them begin too low, in a true metal by some tenths of an eV.", "The lowest plasmon is taken as the first energy at which ε₁ rises through zero with an ε₂ under 2, or under 5 if that zero is sharp. The strongest peak of energy loss can lie far higher. Over 8 eV ε₁ often grazes zero, so the plasmon can be many eV wide, and another zero could have counted. Its energy hasn't been tested against measurement."], "values": {"unscreened_plasma_energy_of_free_electrons_eV": 4.22, "polarisation_of_plasmon_and_onset": "none, as they are those of the mean ε", "lowest_plasmon_eV": 12.93, "interband_onset_eV": null, "reflectance_percent": {"450 nm": 25, "550 nm": 38, "633 nm": 52, "650 nm": 55}, "permittivity_at_633_nm": {"ε1": -4.0, "ε2": 6.4}, "dip_in_reflectance": {"wavelength_nm": 450, "reflectance_percent": 25}, "interband_ε2": {"0.5 eV": 101, "0.75 eV": 39, "1 eV": 18, "1.25 eV": 11, "1.5 eV": 8.4, "2 eV": 6.0, "3 eV": 5.8, "5 eV": 11}, "plasmonic_quality_−ε1/ε2_at_633_nm": 0.63, "colour_CIELAB": {"L*": 69, "a*": 8, "b*": 18, "C*": 20}, "sunlight_absorbed_by_an_opaque_piece_percent": 40, "daylight_through_a_10_nm_film_percent": 56, "width_of_hyperbolic_range_eV": 0.0, "absorption_of_a_small_sphere_in_water_um2_per_um3": {"400 to 700 nm": 28, "700 to 1350 nm": 7.3}, "mean_interband_ε2_from_800_to_2500_nm": 28}, "structure": {"cell": {"a": 4.595, "c": 11.285}, "sites": [["Sc", "2c", 0, 0, 0.2489], ["Sc", "2d", "1/3", "2/3", 0.0834], ["Sc", "2d", "1/3", "2/3", 0.5843], ["Pt", "2d", "1/3", "2/3", 0.3355], ["Cu", "1a", 0, 0, 0], ["Cu", "1b", 0, 0, 0.5], ["Cu", "2d", "1/3", "2/3", 0.8393]], "relaxed_in": "r²SCAN", "starting_structure": "a calculated one from the Alexandria database"}, "ground_state": {"method": "r²SCAN", "program": "dft", "energy_above_hull_meV_per_atom": 0, "magnetic_order": "none"}, "notes_on_the_results": {"notes": ["The free electrons' plasma energy is 4.22 eV (4.2 across c and 4.3 along c). The mean ε₁ first rises through zero at 2.39 eV, but with an ε₂ of 5.5 that is too damped to count as a plasmon. The lowest zero that is sharp, or has little loss, is the plasmon at 12.93 eV.", "Up to 8 eV, the mean ε₂ of the transitions between bands has a local peak of 12 at 4.6 eV. It is already over 1 at 0.3 eV, the lowest energy that is looked at, so no onset is given. A clear window, in which it stays under 1 just above the plasmon, is looked for only where the plasmon lies under 5 eV.", "Between 0.5 and 5 eV, a small sphere of it in water absorbs with its most prominent peak at 2.09 eV, where its cross-section for each volume is 36 μm² per μm³ and ε is −2.4 + 6.0i. The sphere's plasmon needs ε₁ near −3.5 and a small ε₂."]}, "run_times": {"this_property": ["r²SCAN single point with independent-particle optics (12 atoms, 400 k-points, 192 bands, k·p interpolation between the k-points): 2.5 min on 4 vCPUs (AMD EPYC)."]}}